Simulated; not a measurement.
{"step": "CH3CH(CH2)NCHCNC(CH2)CH3* → CH3C(CH2)NCCHN* + CH3CHCH2*", "face": "δ-Ni₂Si(100)", "about": "Part of a network of reactions for the thermal atomic layer deposition of Ni2Si on itself. The slab was cut from the crystal at rev-vdW-DF2's lattice (a = 5.016, b = 3.715, c = 7.040 Å), and is 6.9 Å thick, with its lowest 44% of atoms held and Ni outermost. In rev-vdW-DF2 it had the lowest surface energy, by only 1 to 3%, of 57 endings of 9 low-index faces that aren't polar, each in its smallest cell, at chemical potentials midway between those of the film's equilibria with its two neighbouring solids. In rev-vdW-DF2's tests of this slab with Cl, CO and an adatom, a finer k-mesh than the energies' moved an energy of adsorption by up to 0.007 eV (0.5%), a wider cell (where the site was the same) by 0.009 eV (0.7%), and more held layers by 0.07 eV (5.0%), where the percentages are of those energies' mean size. The film is taken to be this form of the crystal, though it may grow in another, or be amorphous.", "method": "Plane-wave PAW DFT in our DFT code. rev-vdW-DF2 made the structures and vibrations, from starts that learned potentials proposed, and r²SCAN+rVV10, optB88-vdW and RPBE are single points on those structures. optB88-vdW is close kin to rev-vdW-DF2, so their agreement shows little, and RPBE has no dispersion, so it binds large fragments too weakly. A star marks what is adsorbed. Each fragment is alone in its cell on a clean face, where a film that grows is crowded and rough. Energies are electronic, with no zero-point energy unless they say so. The slab is Ni72Si36, with its lowest 48 atoms held, in a cell of 1.57 nm² by 25 Å, with a dipole correction. Its k-mesh is 2×2 shifted for structures and 2×2 shifted for energies, which are extrapolated from a Gaussian smearing of 0.2 eV. Each energy had a search for lower electronic states. rev-vdW-DF2's also tested for a magnet, and the other methods have spin only where it found one. Wavenumbers are with the slab held still, so by the reduced mass the stretch of a bond to one of its atoms is too low, by up to about half where that atom is much the lighter. Reactants and products are each at their lowest found, and apart, from runs that aren't among those timed here. Atoms count as bonded within 1.22 times the sum of their covalent radii plus 0.1 Å, and hollows of different stacking aren't told apart.", "search": "The learned potential PET-MAD began 18 scans and 40 guesses with the bonds half made, and refined the lowest, which it also tried at 24 other places. Another learned potential climbed from 32 copies of the lowest tops. DFT tried 4 of the lowest paths, and a lower one may exist. Moves between sites and conformers are taken to be faster than the step. One calculator jumped between all these structures, which is the likely cause of any warning on its trajectory's energy.", "known_errors": ["Against 15 barriers of small molecules on Ru, Rh, Ir and NiAl, derived from measurements (three are those of functionals that match molecular beams, one of them RPBE), the mean absolute error was 0.41 eV (46% of the mean size) in rev-vdW-DF2, 0.50 (55%) in r²SCAN+rVV10, 0.35 (39%) in optB88-vdW and 0.16 (18%) in RPBE. On average rev-vdW-DF2 put the 7 from the gas 0.56 eV (77%) too low, the 5 splittings on the surface 0.29 eV (31%) too low and the 3 recombinations 0.28 eV (22%) too high. In rev-vdW-DF2, 29 differences between them of over 0.2 eV (0.87 on average) were 58% off, and 86% had the right sign. So rev-vdW-DF2 missed our pass mark (0.2 eV and 25%, with differences under 50% off and 85% right in sign). RPBE met it. Trends between faces are barely tested. No measured case had a halogen, a precursor or a large ligand, or was on Mo or a silicide.", "A random 162 steps were searched again on PET-MAD alone, about three times as hard and from another seed. In rev-vdW-DF2 its top was over 0.1 eV lower (about 14% of a typical barrier) in 24, and that much higher in 11. Only 10 of the lower ones were converged saddles that lead to the products, and those were at most 0.5 eV lower.", "As a test of the program alone, VASP made r²SCAN+rVV10 single points on the same structures for 1099 steps of smaller fragments without spin. Its barriers differed from our DFT code's by a mean 0.004 eV (0.6% of their mean size), and by at most 0.03."], "outcome": "The top is a saddle that was converged on DFT's forces, with a negative curvature along its mode. DFT relaxations from its two sides gave the structures before and after it. Those could stop at 0.05 eV/Å, so either may be a shelf and no true minimum.", "top_above_the_reactants_eV": {"rev-vdW-DF2": 1.19, "r²SCAN+rVV10": 1.2, "optB88-vdW": 1.1, "RPBE": 1.05, "range": "0.15 eV, 13% of their mean size (0.10 eV without RPBE)"}, "reaction_energy_eV": {"rev-vdW-DF2": -0.38, "r²SCAN+rVV10": -0.41, "optB88-vdW": -0.46, "RPBE": -0.77, "range": "0.39 eV, 77% of their mean size (0.08 eV without RPBE)", "signs": "agree"}, "rates": {"about": "By transition-state theory, at kT/h over the highest in free energy of the top and the two sides, with no tunnelling, diffusion or count of equivalent paths. Where two fragments meet, a constant is per site, and is to be multiplied by both coverages. The adsorbate's atoms vibrate harmonically on a rigid slab, with imaginary modes and those under 50 cm⁻¹ raised to that, which understates the entropy of what is loosely bound.", "°C": [200, 300, 400], "forward": {"rev-vdW-DF2_zero_point_change_to_the_top_eV": -0.09, "rev-vdW-DF2_prefactor_over_the_top_at_300_°C_per_s": "9.7e+13", "log10_rate_constant_per_s": {"rev-vdW-DF2": [2.1, 4.3, 5.8], "r²SCAN+rVV10": [2.1, 4.2, 5.8], "optB88-vdW": [3.1, 5.1, 6.5], "RPBE": [3.6, 5.5, 6.9], "range": [1.5, 1.3, 1.1], "range_without_RPBE": [1.0, 0.9, 0.7]}}, "backward": {"rev-vdW-DF2_zero_point_change_to_the_top_eV": -0.05, "rev-vdW-DF2_prefactor_over_the_top_at_300_°C_per_s": "3.1e+12", "log10_rate_constant_per_s": {"rev-vdW-DF2": [-3.7, -0.9, 1.1], "r²SCAN+rVV10": [-4.1, -1.2, 0.9], "optB88-vdW": [-3.7, -0.8, 1.2], "RPBE": [-6.4, -3.1, -0.8], "range": [2.7, 2.3, 2.0], "range_without_RPBE": [0.4, 0.4, 0.3]}}}, "in_rev-vdW-DF2": {"apart": {"CH3CH(CH2)NCHCNC(CH2)CH3*": "C to 1 Ni (×4); N to 1 Ni; N to 1 Si", "CH3CHCH2*": "C to 1 Ni (×2)", "CH3C(CH2)NCCHN*": "C to 1 Ni (×3); N to 1 Ni and 1 Si"}, "along_the_path": {"before": {"eV_against_the_top_on_the_structures_mesh": -1.18, "parting_N13–C14_Å": 1.48, "bonded": "C to 1 Ni (×4); N to 1 Ni; N to 1 Si"}, "top": {"eV_against_the_top_on_the_structures_mesh": 0.0, "parting_N13–C14_Å": 2.2, "bonded": "C to 1 Ni (×2); N to 1 Ni; C to 2 Ni and 1 Si; N to 1 Si"}, "after": {"eV_against_the_top_on_the_structures_mesh": -1.29, "parting_N13–C14_Å": 3.37, "bonded": "C to 1 Ni (×3); N to 1 Ni; C to 1 Ni and 1 Si; N to 1 Ni and 1 Si"}}, "at_the_top": {"bonds_to_the_slab_Å": {"C1–Ni(s)": [2.04], "N9–Ni(s)": [1.94], "C10–Si(s)": [1.97], "C10–Ni(s)": [2.17, 2.24], "N13–Si(s)": [1.77], "C16–Ni(s)": [2.06]}, "own_bonds_Å": {"C1–C4": 1.43, "C4–C5": 1.5, "C4–N9": 1.34, "N9–C10": 1.4, "C10–C11": 1.43, "C11–N13": 1.32, "C14–C16": 1.41, "C14–C19": 1.49}, "bader_charge_e": -1.73, "bader_charges_e": {"C1": -0.16, "C4": 0.48, "C5": 0.02, "N9": -1.12, "C10": -0.3, "C11": 0.57, "N13": -1.43, "C14": 0.05, "C16": -0.16, "C19": 0.03}, "work_function_eV": {"clean": 4.96, "with_it": 4.31}, "d_band_centre_of_the_bonded_atoms_when_clean_eV": -1.42, "largest_move_of_a_slab_atom_Å": 0.22, "wavenumbers_cm-1": "369i 49 67 78 96 118 138 147 165 212 232 246 303 326 336 356 403 413 426 434 479 524 546 628 680 709 797 832 851 873 883 937 944 965 977 1001 1010 1082 1151 1186 1206 1287 1307 1332 1356 1358 1365 1395 1406 1418 1419 1423 1439 1449 2891 2897 2939 2951 2958 2999 3003 3012 3029 3041 3064 3081", "structure_Å": "C1 0.00 0.00 2.07; H2 0.62 0.90 2.16; H3 0.37 -0.86 2.63; C4 -1.42 0.18 2.07; C5 -2.31 -0.90 2.59; H6 -1.90 -1.89 2.38; H7 -2.40 -0.80 3.68; H8 -3.32 -0.83 2.15; N9 -2.01 1.33 1.67; C10 -1.28 2.31 0.99; C11 -1.01 3.56 1.63; H12 -1.17 3.57 2.73; N13 -0.64 4.71 1.08; C14 0.30 5.99 2.61; H15 -0.65 5.80 3.13; C16 0.53 7.29 2.12; H17 1.56 7.65 2.25; H18 -0.24 8.04 2.32; C19 1.45 5.10 2.94; H20 1.86 5.39 3.92; H21 1.17 4.04 3.00; H22 2.25 5.21 2.19; Ni(s) 0.15 -0.50 0.10; Ni(s) -3.15 1.46 0.11; Si(s) -0.67 1.59 -0.73; Ni(s) -1.84 3.58 -0.68; Si(s) -0.35 5.46 -0.49; Ni(s) 0.79 7.43 0.08"}}, "notes": ["Whatever has over nine atoms other than H is in a wider cell than the rest. Each energy is taken against its own cell's clean slab."], "run_times": ["a search for a fragment's poses with the learned potential PET-MAD (130 atoms): 1,798 s on 16 vCPUs (Intel Xeon).", "a search for a step's saddles with the learned potential PET-MAD (130 atoms): 1,259 s on 16 vCPUs (AMD EPYC).", "rev-vdW-DF2 search for a saddle and its ends in our DFT code, with the learned potential PET-MAD choosing the steps, 2 runs (130 atoms): 926 to 1,534 s each on 16 vCPUs (AMD EPYC).", "rev-vdW-DF2 relaxation of a slab in our DFT code (108 atoms): 70 s on 16 vCPUs (AMD EPYC).", "rev-vdW-DF2 single point on a slab in our DFT code, with a search for lower electronic states, 3 runs (108 to 130 atoms): 65 to 892 s each on 16 vCPUs (AMD EPYC, Intel Xeon).", "r²SCAN+rVV10 single point on a slab in our DFT code, with a search for lower electronic states, 2 runs (108 to 130 atoms): 272 to 322 s each on 16 vCPUs (AMD EPYC, Intel Xeon).", "optB88-vdW single point on a slab in our DFT code, with a search for lower electronic states, 2 runs (108 to 130 atoms): 76 to 126 s each on 16 vCPUs (AMD EPYC, Intel Xeon).", "RPBE single point on a slab in our DFT code, with a search for lower electronic states, 2 runs (108 to 130 atoms): 53 to 70 s each on 16 vCPUs (AMD EPYC).", "searches for saddles and their ends with a learned potential, and not DFT (130 atoms): 32 s on one shared H100.", "rev-vdW-DF2 force constants of an adsorbate by finite differences in our DFT code, 4 runs (130 atoms): 974 to 2,844 s each on 16 vCPUs (AMD EPYC, Intel Xeon)."]}